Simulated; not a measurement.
{"formula": "TlInTe2", "space_group": "I4/mcm", "property": "core-level shift in X-ray photoemission", "of": {"line": "Tl 4f", "reference": "thallium, in space group 194"}, "method": {"name": "r²SCAN without spin–orbit coupling, with a core electron taken out of one atom in a supercell of 32 atoms, and the valence electrons relaxed (ΔSCF). Our own script subtracts the reference crystal's result", "program": "VASP 6.6.1, with our DFT code and pydefect 0.10.1 for a charged supercell's images", "known_error": "In our tests on 31 lines of mostly covalent crystals with a gap and no oxygen or halogen, it missed the measured shifts by 0.3 eV on average, usually too high, and by about 0.9 in diamond, AlN and ZnS, while in ionic oxides most shifts were about 1 eV too high."}, "notes": ["The hole leaves the supercell charged. The screening part includes a correction of +0.18 eV for its periodic images, with the electrons' permittivity of 10.8 to 12.1 that our DFT code gives in r²SCAN.", "Counted from the valence band's top, as the known error's measurements of such crystals are too, a shift tells as much of that top as of the atom's charge. Counted from the Fermi level, as most spectra are, the line would lie higher by up to that top's real distance from the conduction band. The top is r²SCAN's, whose error differs between kinds of state, so a small shift between two crystals with unlike tops may be the functional's.", "If the valence band's top is mainly of the p states of Te, spin–orbit coupling would raise it, and the shift with it, by tenths of an eV.", "A positive shift is a higher binding energy than the reference's. The initial-state part is from the level's depth in the ground state, and the screening part is positive where the hole is screened less well than in the reference. Satellites, vibrations and surfaces are left out.", "The level's depth is from the crystal's own cell, and the screening part from two runs of the supercell with the same settings, with the hole and without. There the hole's atom is a species of its own, and the others may have softer PAW files.", "The reference was calculated at its measured structure.", "The remaining notes are on the crystal's structure and ground state.", "Without spin–orbit coupling, a narrow gap in r²SCAN+rVV10 of a compound of Sb, Te, Hg or Tl can be too wide as well as too narrow."], "values": {"binding_energy_from_the_valence_band_top_eV": 118.02, "binding_energy_shift_eV": 0.22, "initial_state_part_eV": -0.65, "screening_part_eV": 0.87, "counted_from": "the valence band's top", "reference_counted_from": "the Fermi level"}, "structure": {"cell": {"a": 8.524, "c": 7.22}, "sites": [["Tl", "4a", 0, 0, 0.25], ["In", "4b", 0, 0.5, 0.25], ["Te", "8h", 0.1803, 0.6803, 0]], "relaxed_in": "r²SCAN+rVV10", "starting_structure": "a measured one from the Crystallography Open Database"}, "ground_state": {"method": "r²SCAN+rVV10", "program": "our DFT code", "energy_above_hull_meV_per_atom": 0, "magnetic_order": "none"}, "run_times": {"this_property": ["Our DFT code, r²SCAN DFPT permittivity and Born charges with their ground state (8 atoms, 5×5×5 k-mesh, 8×8×8 k-mesh for the density and further k-points of its own for the field's response): 43 s on 16 vCPUs (AMD EPYC).", "pydefect, image-charge correction: 3 s on 4 vCPUs (Intel Xeon).", "Its runs, timed or not, include those on its reference."]}}